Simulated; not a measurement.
{"formula": "CsCl", "space_group": "Pm-3m", "property": "refractive index and optical absorption", "method": {"name": "r²SCAN+rVV10 by independent particles, moved to HSE06's gap, without excitons, local fields, phonons or spin–orbit coupling", "program": "dft", "known_error": "In our tests on 54 crystals with direct gaps over 1.2 eV, it missed the refractive index measured below the gap by 3% on average, while Abbe numbers were about a quarter too high, and absorption near the edge was often only half the measured."}, "notes": ["The onsets rest on HSE06's gap, which is too narrow in such halides, and leave out excitons, which lower a real edge and so take back part of that error. In our tests on five, that gap lay from 1.5 eV under the measured edge of absorption to 0.3 above it.", "The remaining notes are on the crystal's structure and ground state.", "The gap of a halide in r²SCAN+rVV10 is typically 25 to 35% too narrow, by our tests."], "caution": "Some of these results are doubtful; see the notes after them.", "structure": {"cell": {"a": 4.085}, "sites": [["Cs", "1a", 0, 0, 0], ["Cl", "1b", 0.5, 0.5, 0.5]], "relaxed_in": "r²SCAN+rVV10", "starting_structure": "a measured one from the Crystallography Open Database"}, "values": {"refractive_index_at_long_wavelengths": 1.69, "electronic_permittivity": 2.84, "refractive_index_at_589_nm": 1.71, "abbe_number": 51, "onset_of_direct_absorption_at_1_per_μm_eV": 6.68, "onset_above_band_gap_eV": 0.03, "onset_of_direct_absorption_at_10_per_μm_eV": 7.38, "direct_absorption_at_589_nm_per_μm": 0, "efficiency_of_an_ideal_solar_cell_0.5_μm_thick_by_direct_absorption_percent": 0.0}, "measured": ["The measured electronic permittivity is 2.67 (quoted by Buongiorno Nardelli et al., arXiv:cond-mat/9408044, 1994).", "The measured refractive index is 1.639, for white light, by immersion in oils, on a powder (Swanson and Fuyat, NBS Circular 539, 1953).", "An index that is measured with visible or near-infrared light lies above its long-wavelength limit, and the more so the nearer the light is to the gap.", "Measured: electronic permittivity 2.67.", "Measured: electronic permittivity 2.6.", "Measured: electronic permittivity 2.6 (table mostly at 300 K).", "Measured: refractive index 1.62 (single crystal, long-wavelength electronic limit n_inf, extrapolated).", "Measured: refractive index 1.712 (at 300 nm)."], "ground_state": {"method": "r²SCAN+rVV10", "program": "dft", "energy_above_hull_meV_per_atom": 0, "magnetic_order": "none"}, "notes_on_the_results": {"notes": ["Every transition is moved up by 0.84 eV, which makes the least direct gap 6.66 eV, as in HSE06. That is also its band gap.", "The transition across r²SCAN+rVV10's least direct gap, at Γ, is allowed: its Kane energy 2|p|²/m is 1.33 eV, as a mean over polarisations. Several states lie at each end, and the Kane energy is summed over those at one end.", "Up to 14 eV, the mean ε₂, smoothed, has peaks of 5.0 at 8.9 eV, 5.2 at 10.5 eV and 4.6 at 13.6 eV.", "Spin–orbit coupling, which is left out, narrows the band gap by 0.06 eV, and may move the onsets by as much."]}, "run_times": {"this_property": ["HSE06 single point with band energies (2 atoms, 5×5×5 k-mesh, bands at 4 k-points): 5 s on 16 vCPUs (AMD EPYC).", "r²SCAN+rVV10 single point with independent-particle optics, 2 runs (2 atoms, 256 k-points): 4 s (1 k-point for the optics, 8 empty bands) and 9 s (14 empty bands) on 4 vCPUs (AMD EPYC).", "Together these used 2.2 vCPU-minutes."]}}